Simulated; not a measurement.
{"formula": "LaMn2Si", "space_group": "R3m", "property": "magnetic ordering temperature, exchange couplings and magnons", "method": {"name": "r²SCAN linear response, with a classical Monte Carlo", "program": "The DFT code and UppASD 6.0.2"}, "notes": ["The spins are turned slightly, with all the electrons free to relax, and the energy is mapped on E = −Σ J e·e over pairs of unit vectors, so a positive J favours parallel spins.", "The Curie–Weiss temperature is much rougher than an ordering temperature, and can have the wrong sign where couplings compete.", "A coupling's neighbours are the number of such pairs that an atom of its first site has, on average.", "An element's sites are numbered as they come in the structure.", "The remaining notes are on the crystal's structure and ground state.", "r²SCAN can give a metal moments that are too large, or that the real one lacks, and can choose the wrong order.", "r²SCAN's large moments on Mn made several metals' volumes over 5% too large in our tests."], "caution": "Some of these results are doubtful; see the notes after them.", "values": {"neel_temperature_K": 1060, "mean_field_temperature_K": 2110, "curie_weiss_temperature_K": -2160, "model_keeps_the_order": true, "magnon_bandwidth_meV": 318, "fastest_magnon_speed_km_per_s": 73, "mean_spins_with_what_they_induce_μB": {"Mn1": 3.3, "Mn2": 3.15}, "chief_couplings": [{"pair": "Mn1–Mn2", "distance_Å": 2.46, "neighbours": 3, "spins": "opposed", "J_meV": -195.2}, {"pair": "Mn1–Mn2", "distance_Å": 5.04, "neighbours": 1, "spins": "parallel", "J_meV": 12.3}, {"pair": "Mn1–Mn2", "distance_Å": 6.41, "neighbours": 6, "spins": "opposed", "J_meV": 6.3}, {"pair": "Mn1–Mn2", "distance_Å": 6.55, "neighbours": 6, "spins": "parallel", "J_meV": 5.1}, {"pair": "Mn1–Mn1", "distance_Å": 4.19, "neighbours": 6, "spins": "parallel", "J_meV": -6.6}, {"pair": "Mn2–Mn2", "distance_Å": 4.19, "neighbours": 6, "spins": "parallel", "J_meV": -18.6}]}, "structure": {"cell": {"a": 4.187, "c": 16.424}, "sites": [["La", "3a", 0, 0, 0], ["Mn", "3a", 0, 0, 0.1975], ["Mn", "3a", 0, 0, 0.5046], ["Si", "3a", 0, 0, 0.7932]], "relaxed_in": "r²SCAN", "starting_structure": "a calculated one from the Alexandria database"}, "ground_state": {"method": "r²SCAN", "program": "dft", "energy_above_hull_meV_per_atom": 63, "magnetic_order": "antiferromagnetic"}, "notes_on_the_results": {"notes": ["In this calculation it is a metal. The moment on La (0.10 μB) counts as induced, and not as a spin. Induced moments are by Hirshfeld's partitioning.", "All of one atom's couplings add up to: Mn1 +556, Mn2 +534 meV. In such a sum each counts as positive where it favours this order. The model fades them out between 12 and 24 Å, and each sum is of the faded ones, though the chief couplings are given whole. In the model, parallel spins lie 553 meV per spin above this order, with the structure held.", "In the model this order is stable against every small turn, so no spiral, canting or other order lies lower.", "The magnons are from linear spin-wave theory without anisotropy. The higher magnons would be broadened by the electrons' spin flips.", "The response is on a k-mesh of 675 points, with a smearing of 0.1 eV.", "A metal's distant couplings converge slowly. In our test on 142 metals of up to 16 atoms, by the force theorem, a k-mesh 1.5 times as fine, with the couplings faded out by 36 Å, changed the mean-field temperature by a median 1%. It changed those stiffnesses and magnon speeds that we would give as values by a median 3%, and one in ten by over 14%, and it reversed the order's stability against small turns in 9 of the metals."]}, "run_times": {"this_property": ["r²SCAN single point (8 atoms, 100 k-points, spin-polarised, light settings): 10 s on 4 vCPUs (AMD EPYC).", "r²SCAN single point with exchange couplings (8 atoms, 675 k-points, spin-polarised): 8.1 min on 8 vCPUs (Intel Xeon).", "UppASD, classical Heisenberg Monte Carlo temperature scan with the model's ground state and spin waves (4 spins and 2,842 couplings per cell, supercells of some thousands of spins): 5.2 min on 4 vCPUs (Intel Xeon).", "Together these used 86 vCPU-minutes."]}}